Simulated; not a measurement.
{"formula": "CdRuCl6", "space_group": "C2/m", "property": "electric field gradients and quadrupole couplings", "method": {"name": "r²SCAN+rVV10", "program": "dft", "known_error": "In our tests on 74 crystals, none a known magnet or with a U, 83 quadrupole couplings lay typically 10% from the measured ones, but small ones can be far off, and in four salts with nearly degenerate d orbitals Fe's Mössbauer splittings were mostly 1.6 to 3 times too large."}, "notes": ["The gradients are for atoms at rest. Vzz is the tensor's principal value of largest size. A coupling is the size of eQVzz/h, for the isotope's tabulated quadrupole moment Q (Stone, IAEA, INDC(NDS)-0833, 2021). A site's number counts its element's sites in the structure's order.", "The gradients are those of the magnetic state, whose order, uneven filling of the orbitals or slight distortion can give a site a gradient or an asymmetry that the structure's symmetry forbids. Where it makes a site's atoms differ, the largest is given. An NQR line leaves out the hyperfine field of that order, which would split it.", "The remaining notes are on the crystal's structure and ground state.", "Without a U, the gap in r²SCAN+rVV10 of a compound with moments on an open d shell can be several times too narrow.", "r²SCAN+rVV10 can choose the wrong magnetic order, or give one to a crystal that really has none."], "caution": "The crystal's structure or ground state is in some doubt; see the notes after the results.", "values": {"sites": {"Cd": {"Vzz_1e21_V_per_m2": -5.24, "asymmetry": 0.11}, "Ru": {"Vzz_1e21_V_per_m2": -20.8, "asymmetry": 0.0, "isotope": "101Ru", "quadrupole_coupling_size_MHz": 232, "highest_NQR_line_MHz": 69.6}, "Cl1": {"Vzz_1e21_V_per_m2": 14.9, "asymmetry": 0.54, "Vzz_axis": "towards a neighbouring Ru", "isotope": "35Cl", "quadrupole_coupling_size_MHz": 29.5, "highest_NQR_line_MHz": 15.4}, "Cl2": {"Vzz_1e21_V_per_m2": 15.3, "asymmetry": 0.54, "Vzz_axis": "towards a neighbouring Ru", "isotope": "35Cl", "quadrupole_coupling_size_MHz": 30.3, "highest_NQR_line_MHz": 15.9}}}, "structure": {"cell": {"a": 7.545, "b": 9.776, "c": 6.49, "beta": 109.89}, "sites": [["Cd", "2a", 0, 0, 0], ["Ru", "2c", 0, 0, 0.5], ["Cl", "4i", 0.2644, 0, 0.3921], ["Cl", "8j", 0.132, 0.1668, 0.7671]], "relaxed_in": "r²SCAN+rVV10", "starting_structure": "a calculated one from the Alexandria database"}, "ground_state": {"method": "r²SCAN+rVV10", "program": "dft", "energy_above_hull_meV_per_atom": 75, "magnetic_order": "antiferromagnetic"}, "notes_on_the_results": {"notes": ["By Löwdin's projections, Cl1's p orbital along the axis of Vzz holds 1.62 electrons, and the two across it 1.88 each on average; Cl2's p orbital along the axis of Vzz holds 1.62 electrons, and the two across it 1.89 each on average. These counts move charge from anions to cations, so they compare only between sites with like neighbours, and to about 0.03 electron. In our tests such counts followed large changes of a gradient, but not always those of about 10%.", "The remaining notes are on the crystal's structure and ground state.", "The ground state leaves out spin–orbit coupling, which is strong on Ru, and can change or remove the moments, and with them the order and any gap."]}, "run_times": {"this_property": ["r²SCAN+rVV10 single point with electric field gradients (16 atoms, 96 k-points, spin-polarised): 53 s on 16 vCPUs (Intel Xeon).", "r²SCAN+rVV10 single point (16 atoms, 96 k-points, spin-polarised): 43 s on 16 vCPUs (Intel Xeon).", "Together these used 26 vCPU-minutes."]}}